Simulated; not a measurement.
{"reaction": "HfCl3(NHMe) → HfHCl3 + HN=CH2", "what": "β-Hydride elimination from NHMe in trichloro(methylamido)hafnium, in the gas", "ligands": {"NHMe": "methylamido"}, "about": "Each species is calculated as one uncharged molecule in vacuum, in its lowest form found, whatever its form in a real solid, liquid or vapour. Molecules are chosen to fill series, and some have never been made.", "series": ["β-Hydride elimination from NHMe in MCl3(NHMe), in the gas", "β-Hydride elimination from X in HfCl3X, in the gas", "β-Hydride elimination from NHMe in Hf(NHMe)Z3, in the gas"], "method": {"program": "The DFT code, in Gaussian basis sets, with all electrons and scalar relativity (X2C).", "structures": "Shapes, conformers and spins were searched with the learned potential OrbMol-v2. The lowest few of each spin were then relaxed in PBE0-D3(BJ), which also gave the harmonic vibrations. That used x2c-TZVPPall on C and H, and the energies' basis on other atoms.", "energies": "Single points on those structures, each with a search for lower electronic states, in x2c-TZVPPall (quadruple zeta from K on) with added diffuse functions, and with no counterpoise correction. Open shells are unrestricted, and so is a singlet where that lowers it. Each species has the spin that is lowest in ωB97M-V, which is the main method. ωB97M(2) is a double hybrid.", "CCSD(T)": "On restricted Hartree–Fock orbitals, in x2c-TZVPPall, plus MP2's change on going to x2c-QZVPPall with added diffuse functions. Hf to Hg instead have cc-pwCVTZ-PP and cc-pwCVQZ-PP, with core potentials. The valence is correlated, with any shells just under it, and the rest is frozen. It isn't extrapolated to a complete basis.", "thermal_terms": "An ideal gas at 1 bar, of rigid rotors with PBE0-D3(BJ)'s unscaled harmonic vibrations. The entropy of modes under about 100 cm⁻¹ is damped by Grimme's formula. Only one conformer counts, so entropies and free energies of floppy molecules are rough. All the methods share these terms, and the spin–orbit shift.", "charges_and_bond_orders": "Intrinsic charges and spin populations come from the DFT code's own form of intrinsic atomic orbitals, and bond orders are Wiberg–Mayer indices in similar orbitals.", "spin_orbit_coupling": "Its shift is that of self-consistent two-component PBE0, in a triple-zeta basis with spin–orbit core potentials on heavy atoms. A light degenerate radical has its first-order lowering instead, and a free F, Cl or Br atom has its hydride's shift plus that lowering (an atom's from the DFT code's built-in PBE atom)."}, "check_against_measurements": "This kind of step is unchecked, as the check had no such case. On 16 measured enthalpies of reductive elimination (of H2, CH4, SiH4 or a halogen, mostly from groups 13 and 14), ωB97M-V is off by a mean of 11 kJ/mol (3.7%), and passes the marks that were set beforehand.", "check_of_the_search": "Of 139 random reactions that were searched again, with 2.5 times the effort and other random starts, 0 of 263 species and 2 of 32 saddles came out over 4 kJ/mol lower. The largest fall in a barrier was 41 kJ/mol (13%). The reaction enthalpies moved by a mean of 0.1 kJ/mol (0.04%). That leaves out 1 whose repeat hadn't ended.", "products_less_reactants": {"enthalpy_at_298_K_kJ_per_mol": {"ωB97M-V": 233.1, "PBE0-D3(BJ)": 248.5, "r²SCAN-D4": 247.0, "ωB97M(2)": 239.4, "CCSD(T)": 236.6}, "agreement": "The 5 values agree on its sign. They span 15 kJ/mol, or 7% of ωB97M-V's.", "its_parts_kJ_per_mol": {"ωB97M-V electronic energy": 251.2, "spin–orbit shift": -0.2, "PBE0-D3(BJ) zero-point energy": -18.8, "heating to 298 K": 0.8}, "PBE0-D3(BJ)_entropy_at_298_K_J_per_mol_K": 150, "ωB97M-V_Gibbs_energy_at_1_bar_kJ_per_mol": {"298 K": 188, "500 K": 156, "700 K": 124}, "D3(BJ)_dispersion's_part_of_PBE0's_value_kJ_per_mol": 9.6}, "barrier": {"path": "One step, in the reactant's spin, in which a hydrogen moves from the ligand's β carbon to the centre, through a four-membered ring. No other mechanism was searched, and one may be faster.", "search": "It's the lowest found in 16 tries with the learned potential OrbMol-v2, refined in PBE0-D3(BJ). It was followed downhill to both sides in PBE0-D3(BJ) too.", "check_against_measurements": "This reaction counts as unchecked, as the check had too few cases like it. A check on 9 measured activation energies (of β-hydride elimination from alkyls of B, Al and Ga, and of the decay of SiH4, Si2H6 and GeH4) missed its marks, as only 5 gave a saddle in PBE0. With ωB97M-V added for such saddles, 9 of the same cases give one, and ωB97M-V is off by a mean of 10 kJ/mol (6.3%), and most on Si2H6, whose saddle lies under its products. Its changes between like molecules are 83% off, and too few are clear for a verdict.", "notes": ["In enthalpy the saddle lies below the separate products, so parting those takes more than this barrier."], "from_the_separate_reactants_to_the_saddle_without_tunnelling": {"enthalpy_at_298_K_kJ_per_mol": {"ωB97M-V": 184.4, "PBE0-D3(BJ)": 193.3, "r²SCAN-D4": 188.7, "ωB97M(2)": 187.3, "CCSD(T)": 188.5}, "agreement": "The 5 values agree on its sign. They span 9 kJ/mol, or 5% of ωB97M-V's.", "its_parts_kJ_per_mol": {"ωB97M-V electronic energy": 197.8, "spin–orbit shift": 0.1, "PBE0-D3(BJ) zero-point energy": -11.1, "heating to 298 K": -2.5}, "PBE0-D3(BJ)_entropy_at_298_K_J_per_mol_K": -13, "ωB97M-V_Gibbs_energy_at_1_bar_kJ_per_mol": {"298 K": 188, "500 K": 190, "700 K": 191}, "D3(BJ)_dispersion's_part_of_PBE0's_value_kJ_per_mol": -1.6}, "saddle_in_PBE0-D3(BJ)": {"imaginary_wavenumber_cm⁻¹": 194, "breaking": [{"bond": "C–H", "length_Å": 2.098, "order": 0.13}, {"bond": "Hf–N", "length_Å": 2.311, "order": 0.4}], "forming": [{"bond": "Hf–H", "length_Å": 1.863, "order": 0.69}], "moving_hydrogen's_intrinsic_charge_e": -0.26, "centre's_intrinsic_charge_e": 1.19, "atoms_Å": "Hf 0.000 0.000 0.000; Cl -0.866 1.499 -1.591; Cl 0.351 0.480 2.250; Cl 2.185 -0.194 -0.784; C -2.109 -1.660 0.544; N -2.242 -0.387 0.404; H -0.193 -1.830 -0.293; H -2.621 -2.396 -0.077; H -1.569 -2.042 1.406; H -2.824 -0.129 -0.388"}}, "rates": {"method": "Transition-state theory for this one path, with no tunnelling or recrossing. It's capped where the step or its reverse would outrun the collisions of hard spheres 5 Å across. It's the forward rate alone, in the high-pressure limit, so a small molecule at a reactor's pressure can be far slower, and a surface far faster. The rates aren't checked against measurements, and an error of 10 kJ/mol changes one 8-fold at 300 °C. The methods share their entropies, whose error can be tenfold too, and isn't in the spread.", "200 °C": {"log10_of_the_rate_per_s": {"ωB97M-V": -7.9, "PBE0-D3(BJ)": -9.5, "r²SCAN-D4": -9.4, "ωB97M(2)": -8.5, "CCSD(T)": -8.4}, "spread_across_methods_in_powers_of_ten": 1.6, "in_ωB97M-V": {"set_by": "the saddle", "ΔH_kJ_per_mol": 184, "log10_of_the_prefactor_of_exp(−ΔH/RT)_per_s": 12.3}}, "300 °C": {"log10_of_the_rate_per_s": {"ωB97M-V": -4.3, "PBE0-D3(BJ)": -5.1, "r²SCAN-D4": -4.7, "ωB97M(2)": -4.5, "CCSD(T)": -4.6}, "spread_across_methods_in_powers_of_ten": 0.8, "in_ωB97M-V": {"set_by": "the saddle", "ΔH_kJ_per_mol": 183, "log10_of_the_prefactor_of_exp(−ΔH/RT)_per_s": 12.4}}, "400 °C": {"log10_of_the_rate_per_s": {"ωB97M-V": -1.7, "PBE0-D3(BJ)": -2.4, "r²SCAN-D4": -2.0, "ωB97M(2)": -1.9, "CCSD(T)": -2.0}, "spread_across_methods_in_powers_of_ten": 0.7, "in_ωB97M-V": {"set_by": "the saddle", "ΔH_kJ_per_mol": 183, "log10_of_the_prefactor_of_exp(−ΔH/RT)_per_s": 12.5}}}, "species": [{"species": "HfCl3(NHMe)", "name": "trichloro(methylamido)hafnium", "formula": "CH4Cl3HfN", "spin": "singlet", "starts_relaxed": {"by the learned potential": 16, "by DFT, until clearly higher": 1}, "in_PBE0-D3(BJ)": {"bonds_to_the_centre": [{"ligand": "Cl", "count": 3, "distances_Å": {"Hf–Cl": 2.321}, "bond_order": 1.05, "relaxed_force_constant_N_per_m": 245, "ligand's_intrinsic_charge_e": -0.34}, {"ligand": "NHMe", "count": 1, "distances_Å": {"Hf–N": 1.973}, "bond_order": 1.15, "relaxed_force_constant_N_per_m": 379, "ligand's_intrinsic_charge_e": -0.22}], "angles_degrees": {"Cl–Hf–Cl": [109, 113, 114], "Cl–Hf–N": [107]}, "centre's_charge_e": {"intrinsic": 1.29, "Bader": 2.43}, "dipole_moment_D": 3.0, "highest_filled_level_eV": -7.72, "orbital_gap_eV": 6.17, "zero_point_energy_kJ_per_mol": 149.6, "entropy_at_298_K_J_per_mol_K": 427, "strongest_harmonic_infrared_bands_[cm⁻¹,km/mol]": [[375, 86], [388, 86], [494, 92], [594, 63], [1112, 92]], "atoms_Å": "Hf 0.000 0.000 0.000; Cl -0.643 2.000 -0.987; Cl 0.788 0.250 2.178; Cl 1.589 -1.175 -1.233; C -1.670 -2.475 0.640; N -1.615 -1.130 0.094; H -0.682 -2.777 0.996; H -1.980 -3.205 -0.112; H -2.353 -2.537 1.492; H -2.514 -0.816 -0.249"}}, {"species": "HfHCl3", "name": "trichlorohydridohafnium", "formula": "HCl3Hf", "spin": "singlet", "starts_relaxed": {"by the learned potential": 16, "by DFT, until clearly higher": 3}, "in_PBE0-D3(BJ)": {"bonds_to_the_centre": [{"ligand": "H", "count": 1, "distances_Å": {"Hf–H": 1.811}, "bond_order": 0.86, "relaxed_force_constant_N_per_m": 187, "ligand's_intrinsic_charge_e": -0.29}, {"ligand": "Cl", "count": 3, "distances_Å": {"Hf–Cl": 2.302}, "bond_order": 1.09, "relaxed_force_constant_N_per_m": 259, "ligand's_intrinsic_charge_e": -0.31}], "angles_degrees": {"Cl–Hf–Cl": [113], "Cl–Hf–H": [105]}, "centre's_charge_e": {"intrinsic": 1.22, "Bader": 2.36}, "dipole_moment_D": 0.23, "highest_filled_level_eV": -9.23, "orbital_gap_eV": 7.09, "zero_point_energy_kJ_per_mol": 25.6, "entropy_at_298_K_J_per_mol_K": 350, "strongest_harmonic_infrared_bands_[cm⁻¹,km/mol]": [[384, 103], [529, 183], [1800, 208]], "atoms_Å": "Hf 0.000 0.000 0.000; H 1.319 -0.988 -0.750; Cl 0.841 2.140 0.123; Cl -0.373 -0.956 2.061; Cl -1.790 -0.197 -1.434"}}, {"species": "HN=CH2", "name": "methanimine", "formula": "CH3N", "smiles": "C=N", "spin": "singlet"}], "run_times": ["search over shapes, conformers and spins, with the learned potential OrbMol-v2, 3 runs (5 to 10 atoms): 16 to 47 s each on 4 vCPUs (AMD EPYC).", "PBE0-D3(BJ) relaxations and vibrations, in the DFT code (10 atoms): 168 s on 8 vCPUs (AMD EPYC).", "single points in four functionals, with PBE0's charges and bond orders, in the DFT code, 2 runs (10 atoms): 109 to 129 s each on 8 vCPUs (AMD EPYC).", "PBE0-D3(BJ) relaxations and vibrations, in the DFT code, 2 runs (5 atoms): 31 to 387 s each on 4 vCPUs (AMD EPYC).", "single points in four functionals, with PBE0's charges and bond orders, in the DFT code, 2 runs (5 atoms): 21 to 98 s each on 4 vCPUs (AMD EPYC).", "PBE0 single points without and with spin–orbit coupling, in the DFT code, 4 runs (5 to 10 atoms): 6 to 24 s each on 4 vCPUs (AMD EPYC).", "CCSD(T) in a triple-zeta basis, and MP2 in a quadruple-zeta one, in the DFT code, 3 runs (5 to 10 atoms): 28 to 119 s each on 16 vCPUs (AMD EPYC).", "CCSD(T) in a triple-zeta basis, and MP2 in a quadruple-zeta one, in the DFT code (5 atoms): 10 s on 4 vCPUs (AMD EPYC).", "search for the saddle point, with the learned potential OrbMol-v2 (10 atoms): 134 s on 4 vCPUs (AMD EPYC).", "PBE0-D3(BJ) saddle search and vibrations, in the DFT code (10 atoms): 483 s on 8 vCPUs (AMD EPYC)."]}